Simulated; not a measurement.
{"formula": "Rb6HCl2F3", "space_group": "C2/m", "property": "effective masses", "method": {"name": "r²SCAN+rVV10 without spin–orbit coupling or phonons, as the bare bands' conductivity masses, averaged over each edge's carriers at 300 K", "program": "The DFT code and BoltzTraP2 26.3.1", "known_error": "We have no test on bands as narrow as its holes', whose masses depend strongly on the functional, and whose real carriers often hop as small polarons, while in our tests the electrons' masses of 12 semiconductors were 8% off HSE06's."}, "notes": ["A carrier's mass is the harmonic mean over directions.", "The distance to the next band is the least at one k-point, among the states within 0.1 eV of the edge.", "Values are capped at 50 mₑ. A heavier mass is only rough, and the interpolation's noise can make it far too light.", "Coordinates of k are in the reciprocal axes of the conventional cell.", "The remaining notes are on the crystal's structure and ground state.", "The gap in r²SCAN+rVV10 is typically 20 to 30% too narrow, by our tests."], "structure": {"cell": {"a": 18.465, "b": 4.204, "c": 8.49, "beta": 103.86}, "sites": [["Rb", "4i", 0.1557, 0, 0.6085], ["Rb", "4i", 0.1708, 0, 0.0576], ["Rb", "4i", 0.4917, 0, 0.2545], ["H", "2a", 0, 0, 0], ["Cl", "4i", 0.3326, 0, 0.6656], ["F", "2c", 0, 0, 0.5], ["F", "4i", 0.3336, 0, 0.1627]], "relaxed_in": "r²SCAN+rVV10", "starting_structure": "a calculated one from the Alexandria database"}, "values": {"electron_mass_mₑ": 1.3, "electron_masses_by_direction_mₑ": {"along b": 0.63, "along a": 2.0, "normal to the ab plane": 3.6}, "electron_density_of_states_mass_mₑ": 1.9, "effective_density_of_conduction_states_at_300_K_per_cm3": 6.4e+19, "conduction_bottom_at": "Γ", "distance_to_the_next_conduction_band_eV": 0.52, "hole_mass_mₑ": 8.4, "hole_masses_by_direction_mₑ": {"along b": 2.9, "at 14° from c": "over 50", "at 14° from the normal to the bc plane": "over 50"}, "hole_density_of_states_mass_mₑ": 10, "effective_density_of_valence_states_at_300_K_per_cm3": 8.3e+20, "valence_top_at": "zone-boundary point k = (0.5, 0.5, −0.5)", "distance_to_the_next_valence_band_eV": 2.15}, "ground_state": {"method": "r²SCAN+rVV10", "program": "dft", "energy_above_hull_meV_per_atom": 33, "magnetic_order": "none"}, "notes_on_the_results": {"notes": ["Holes, whose edge lies at the zone-boundary point k = (0.5, 0.5, −0.5): 2.85 mₑ along b, 330 at 14° from c and 560 at 14° from the normal to the bc plane, with a harmonic mean of 8.42. Their density-of-states mass, with all bands and valleys, is 10.3 mₑ. At the edge's own wavevector, the next band lies 2.33 eV lower. Among the states within 0.1 eV of the edge, that vertical distance falls to about 2.15 eV."]}, "run_times": {"this_property": ["r²SCAN+rVV10 single point with band energies, 5 runs (12 atoms, 36 k-points): from 4 s (bands at 58 k-points) to 16 s (bands at 320 k-points) on 16 vCPUs, summing to 40 s.", "r²SCAN+rVV10 single point with band energies (12 atoms, 36 k-points, bands at 1 k-point): 9 s on 4 vCPUs (Intel Xeon).", "BoltzTraP2, band interpolation and Boltzmann transport (12 atoms, 3 bands, 567 irreducible k-points): 5 s on 4 vCPUs (Intel Xeon).", "Together these used 12 vCPU-minutes."]}}